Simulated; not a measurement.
{"formula": "NaPa2UO8", "space_group": "F222", "property": "effective masses", "method": {"name": "r²SCAN without spin–orbit coupling or phonons, as the bare bands' conductivity masses, averaged over each edge's carriers at 300 K", "program": "The DFT code and BoltzTraP2 26.3.1"}, "notes": ["A carrier's mass is the harmonic mean over directions.", "The distance to the next band is the least at one k-point, among the states within 0.1 eV of the edge.", "A density-of-states mass is that of one band with both spins which would hold as many carriers.", "The moments are held in their order, which a real crystal may have lost at 300 K. Another order, even of nearly the same energy, can halve or double a heavy mass.", "Values are capped at 50 mₑ. A heavier mass is only rough, and the interpolation's noise can make it far too light.", "In reality an actinide's 5f bands are much changed by spin–orbit coupling and by correlation, which are left out, so the figures for any edge that is made of them are only a rough guide.", "Coordinates of k are in the reciprocal axes of the conventional cell.", "The remaining notes are on the crystal's structure and ground state.", "Few compounds of Pa have been made, so a missing competing phase is likelier than usual.", "A partly filled 5f shell has several states in r²SCAN, and a calculation can end in one that is up to 0.1 eV per atom above the lowest, with another gap and another ranking of the magnetic orders. An order of the 5f electrons can distort a crystal far more here than it really does: in our tests it strained a cubic one by 3.5%.", "The ground state's moments on uranium are the spins alone, without the orbital moments that spin–orbit coupling brings. The real moments on uranium, and their order, may be quite different, or they may vanish.", "r²SCAN puts the filled 5f levels of uranium too high and the empty ones too low, so the real gap may be much wider than r²SCAN's, as it was by 1.5 to 2 eV in our tests of three dioxides.", "The ground state's two gaps alone don't show whether spin–orbit coupling has inverted the bands.", "With spin–orbit coupling a gap in r²SCAN is usually too narrow, unless the bands are inverted, so it needn't be nearer the real one than the gap without.", "r²SCAN can choose the wrong magnetic order, or give one to a crystal that really has none."], "caution": "Some of these results are doubtful; see the notes after them.", "structure": {"cell": {"a": 7.461, "b": 7.704, "c": 10.69}, "sites": [["Na", "4a", 0, 0, 0], ["Pa", "4b", 0, 0, 0.5], ["Pa", "4c", 0.25, 0.25, 0.25], ["U", "4d", 0.25, 0.25, 0.75], ["O", "16k", 0.0174, 0.2443, 0.6297], ["O", "16k", 0.2346, 0.0162, 0.3705]], "relaxed_in": "r²SCAN", "starting_structure": "a calculated one from the Alexandria database"}, "values": {"electron_mass_mₑ": 11, "electron_masses_by_direction_mₑ": {"along b": 6.8, "along a": 9.9, "along c": "over 50"}, "electron_density_of_states_mass_mₑ": 17, "effective_density_of_conduction_states_at_300_K_per_cm3": 1.8e+21, "conduction_bottom_at": "zone-boundary point k = (0.5, 0.5, 0.5)", "distance_to_the_next_conduction_band_of_its_spin_eV": 0.0, "distance_to_the_conduction_bottom_of_the_other_spin_eV": 0.31, "hole_mass_mₑ": 22, "hole_masses_by_direction_mₑ": {"along b": 12, "along a": 22, "along c": "over 50"}, "hole_density_of_states_mass_mₑ": 9.7, "effective_density_of_valence_states_at_300_K_per_cm3": 7.6e+20, "valence_top_at": "Γ", "distance_to_the_next_valence_band_of_its_spin_eV": 1.81, "distance_to_the_valence_top_of_the_other_spin_eV": 1.87}, "ground_state": {"method": "r²SCAN", "program": "dft", "energy_above_hull_meV_per_atom": 9, "magnetic_order": "ferromagnetic", "kind_of_order_is_decided_in_this_method": false}, "notes_on_the_results": {"notes": ["Electrons, whose edge lies at the zone-boundary point k = (0.5, 0.5, 0.5): 6.85 mₑ along b, 9.94 along a and 61 along c, with a harmonic mean of 11.4. Their density-of-states mass, that of one band with both spins which would hold as many carriers as all their valleys do, is 17.0 mₑ. At the edge's own wavevector, the next band of its spin lies 0.32 eV higher. Among the states within 0.1 eV of the edge, that vertical distance falls to zero. The other spin's edge lies about 0.31 eV higher.", "Holes, whose edge lies at Γ: 12.1 mₑ along b, 21.6 along a and 120 along c, with a harmonic mean of 21.9. Their density-of-states mass, that of one band with both spins which would hold as many carriers as all their valleys do, is 9.73 mₑ. At the edge's own wavevector, the next band of its spin lies 1.88 eV lower. Among the states within 0.1 eV of the edge, that vertical distance falls to about 1.81 eV. The other spin's edge lies about 1.87 eV lower.", "HSE06 puts the conduction bottom at zone-boundary point k = (0, 1, 0), so the electrons' masses may differ from these.", "HSE06 puts the valence top near k = (0, 0, 0.5), so the holes' masses may differ from these.", "The gap of these bands, 0.97 eV, is well under HSE06's, 3.05, so their edges may be other states than the real ones, or have other shapes.", "The remaining notes are on the crystal's structure and ground state.", "The crystal's relaxation began in space group I-4m2 with 12 atoms in the primitive cell, and didn't keep that symmetry.", "The magnetic order is undecided, since the lowest states are too close to rank with confidence."], "on_the_method": {"known_error": "We have no test on magnets or on bands as narrow as its electrons' and holes', whose masses depend strongly on the functional, and whose real carriers often hop as small polarons."}}, "run_times": {"this_property": ["r²SCAN single point with band energies, 5 runs (12 atoms, 245 k-points, spin-polarised): from 13 s (bands at 136 k-points) to 46 s (bands at 79 k-points) on 16 vCPUs, summing to 2.8 min.", "r²SCAN single point with band energies (12 atoms, 245 k-points, bands at 1 k-point, spin-polarised): 50 s on 4 vCPUs (Intel Xeon).", "BoltzTraP2, band interpolation and Boltzmann transport (12 atoms, 7 bands, 468 irreducible k-points): 9 s on 4 vCPUs (Intel Xeon).", "Together these used 48 vCPU-minutes."]}}